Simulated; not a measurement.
{"formula": "MnIn2Ti2S6", "space_group": "C2/m", "property": "orbital make-up of the electronic states", "method": {"name": "r²SCAN, with Löwdin's projections of the states", "program": "our DFT code", "known_error": "In our tests on 61 crystals, our DFT code and VASP agreed within 0.05 eV on a centre and 1 point on a share nine times in ten, but another choice of orbitals often changes a share by 10 to 60% of itself, and typically moves a centre by 0.1 eV, or by 0.3 for an early metal's d and 0.7 for a metal's p."}, "notes": ["Our DFT code projects the states on free atoms' orbitals, made orthogonal by Löwdin's method, and our own script averages over energy, so counts and shares are approximate.", "A shell's centre is the mean energy of the middle 80% of its filled states, over all its element's atoms, and its marks are the means around their 10% and 90% points. Its count includes its share of the bonds, so a formally empty shell has one too.", "Energies are from the Fermi level, and states are counted down to −12 eV, or −17 for In 5s, In 5p, Ti 3d and S 3p. A shell may have gaps between its marks, so its centre is a mean and needn't be a level. Weight in a distant band can pull a mark far out, and the centre too.", "Densities of states are of both spins, and are converged to about 5%, except beside narrow peaks and in dips. Those at the Fermi level are averaged over about 0.1 eV, so beside a steep edge they take in its tail.", "The rest of the states lies in shells that aren't named, such as most elements' outer s, or in no orbital, as between the atoms. Most metals' empty p shells aren't projected on, so their neighbours' counts and shares take in part of that weight.", "These states are calculated without spin–orbit coupling, which would split In 5p.", "The remaining notes are on the crystal's structure and ground state.", "r²SCAN can give a metal moments that are too large, or that the real one lacks, and can choose the wrong order."], "caution": "Some of these results are doubtful; see the notes after them.", "values": {"filled_shells": {"Mn 3d": {"electrons_per_atom": 5.3, "centre_eV": -3.49, "lower_mark_eV": -5.0, "upper_mark_eV": -1.4}, "In 5s": {"electrons_per_atom": 1.7, "centre_eV": -3.82, "lower_mark_eV": -7.1, "upper_mark_eV": -1.0}, "In 5p": {"electrons_per_atom": 1.1, "centre_eV": null, "lower_mark_eV": null, "upper_mark_eV": -2.4}, "Ti 3d": {"electrons_per_atom": 2.6, "centre_eV": -3.7, "lower_mark_eV": null, "upper_mark_eV": -1.1}, "S 3p": {"electrons_per_atom": 4.7, "centre_eV": -3.85, "lower_mark_eV": -5.8, "upper_mark_eV": -1.8}}, "states_at_the_fermi_level_per_eV_per_atom": 0.074, "mean_states_per_eV_per_atom_in_ranges_from_the_fermi_level": {"−1.5 to 0 eV": 0.27, "−0.3 to 0 eV": 0.031, "0 to 0.3 eV": 0.61, "0 to 1.5 eV": 0.76}, "shares_at_the_fermi_level_percent": {"Ti 3d": 70, "S 3p": 13, "In 5p": 5, "Mn 3d": 5, "In 5s": 2, "the rest": 6}, "states_at_the_fermi_level_per_eV_per_atom_of_its_element": {"Mn 3d": 0.037, "In 5s": 0.009, "In 5p": 0.02, "Ti 3d": 0.28, "S 3p": 0.017}}, "structure": {"cell": {"a": 6.159, "b": 10.712, "c": 7.456, "beta": 105.29}, "sites": [["Mn", "2a", 0, 0, 0], ["In", "4h", 0, 0.1623, 0.5], ["Ti", "4g", 0, 0.3332, 0], ["S", "4i", 0.283, 0, 0.8091], ["S", "8j", 0.2349, 0.1745, 0.1947]], "relaxed_in": "r²SCAN", "starting_structure": "a calculated one from the Alexandria database"}, "ground_state": {"method": "r²SCAN", "program": "our DFT code", "energy_above_hull_meV_per_atom": 100, "magnetic_order": "ferromagnetic", "kind_of_order_is_decided_in_this_method": false}, "notes_on_the_results": {"notes": ["Part of In 5p lies far down, among the s bands, which pull its lower mark down to −13.8 eV, and can pull its centre too, which comes out at −6.57 eV, so neither is given as a value.", "Part of Ti 3d lies far down, among the s bands, which pull its lower mark down to −8.6 eV, so that isn't given as a value.", "Averaged over about 0.1 eV, the curve that gives the ranges' means has 0.164 at its own Fermi level, so the figures at the Fermi level depend much on how the states are smeared and sampled.", "Within 1.5 eV of the Fermi level the density of states, per eV and atom and averaged over about 0.1 eV, is highest (1.27) at +0.80 eV. It stays above half of that from +0.18 to +1.13 eV. Within 1.5 eV of the Fermi level it is lowest (0.032) at −0.15 eV.", "The remaining notes are on the crystal's structure and ground state.", "The magnetic order is undecided, since the lowest states are too close to rank with confidence.", "The ground state's bands, in r²SCAN, touch or overlap only slightly, and that functional can close a real gap."]}, "run_times": {"this_property": ["Our DFT code, r²SCAN single point with density of states (11 atoms, 245 k-points, 1,521-point k-mesh for the density of states, spin-polarised): 92 s on 16 vCPUs (AMD EPYC)."]}}